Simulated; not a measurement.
{"formula": "Ir2Cu3", "space_group": "R-3m", "property": "optical response and colour of a metal", "method": {"name": "r²SCAN", "program": "dft", "known_error": "In our tests on 21 metals, its reflectance near 633 nm missed the measured one by 4 percentage points in the median, but by 19 to 28 in copper, TiN and AuAl₂, and in an earlier test by 38 in VN."}, "notes": ["The spectrum is that of independent particles, without local fields or spin–orbit coupling. The free electrons' damping isn't calculated, but taken as 0.1 eV. The transitions between bands are smeared by 0.1 eV, and their lifetimes, which would smooth peaks and dips, are left out.", "A reflectance is a flat surface's at normal incidence, and the colour is that of its mirror reflection in daylight. They and ε are means over polarisations. The film is free-standing and has that mean ε, and the sunlight is AM1.5G. The sphere is far smaller than the wavelength, and a value for a range is a mean over photon energy.", "r²SCAN puts the filled d bands of Cu too high, so any transitions from them begin too low, in a true metal by some tenths of an eV.", "The lowest plasmon is taken as the first energy at which ε₁ rises through zero with an ε₂ under 2, or under 5 if that zero is sharp. The strongest peak of energy loss can lie far higher. Over 8 eV ε₁ often grazes zero, so the plasmon can be many eV wide, and another zero could have counted. Its energy hasn't been tested against measurement."], "structure": {"cell": {"a": 2.665, "c": 31.369}, "sites": [["Ir", "6c", 0, 0, 0.2018], ["Cu", "3a", 0, 0, 0], ["Cu", "6c", 0, 0, 0.3965]], "relaxed_in": "r²SCAN", "starting_structure": "a calculated one from the Alexandria database"}, "values": {"unscreened_plasma_energy_of_free_electrons_eV": 6.57, "least_unscreened_plasma_energy_over_polarisations_eV": 6.1, "polarisation_of_plasmon_and_onset": "across c", "lowest_plasmon_eV": 20.84, "interband_onset_eV": null, "reflectance_percent": {"450 nm": 67, "550 nm": 70, "633 nm": 73, "650 nm": 73}, "permittivity_at_633_nm": {"ε1": -19, "ε2": 26}, "interband_ε2": {"0.5 eV": 103, "0.75 eV": 79, "1 eV": 62, "1.25 eV": 42, "1.5 eV": 36, "2 eV": 24, "3 eV": 13, "5 eV": 6.4}, "plasmonic_quality_−ε1/ε2_at_633_nm": 0.73, "colour_CIELAB": {"L*": 87, "a*": 1, "b*": 3, "C*": 3}, "sunlight_absorbed_by_an_opaque_piece_percent": 25, "daylight_through_a_10_nm_film_percent": 17, "width_of_hyperbolic_range_eV": 0.0, "absorption_of_a_small_sphere_in_water_um2_per_um3": {"400 to 700 nm": 12, "700 to 1350 nm": 2.6}, "mean_interband_ε2_from_800_to_2500_nm": 62}, "ground_state": {"method": "r²SCAN", "program": "dft", "energy_above_hull_meV_per_atom": 66, "magnetic_order": "none"}, "notes_on_the_results": {"notes": ["The free electrons' plasma energy is 6.57 eV (6.8 across c and 6.1 along c). The plasmon is given for light polarised across c, where the crystal conducts best. That polarisation's ε₁ first rises through zero at 9.45 eV, but with an ε₂ of 3.0 that is too damped to count as a plasmon. With such a loss a zero counts only if its width is under a fifth of its energy, and this one's width is 3.31 eV. The lowest zero that is sharp, or has little loss, is the plasmon at 20.84 eV.", "For light polarised across c, the ε₂ of the transitions between bands is already over 1 at 0.3 eV, the lowest energy that is looked at, so no onset is given. A clear window, in which it stays under 1 just above the plasmon, is looked for only where the plasmon lies under 5 eV.", "The absorption of a small sphere of it in water has no strong, clear peak between 0.5 and 5 eV, but rises to 84 μm² per μm³ by 5 eV. The sphere's plasmon needs ε₁ near −3.5 and a small ε₂."]}, "run_times": {"this_property": ["r²SCAN single point with independent-particle optics (5 atoms, 1,024 k-points, 79 bands, k·p interpolation between the k-points): 62 s on 4 vCPUs (AMD EPYC)."]}}